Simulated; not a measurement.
{"formula": "In2(C2O4)(SeO3)2·4H2O", "space_group": "P-1", "property": "relaxed structure and formation energy", "method": {"name": "r²SCAN+rVV10", "program": "dft", "known_error": "On molecular and organic crystals with hydrogen in our tests, none with a Hubbard U, it put 14 formation energies 0.1 eV per atom below their measured enthalpies, and made volumes 5% too small, on average. Its competing phases and elements may have used any of our builds. Put on one zero, their energies agreed within 0.13 meV per atom in nine of ten, but about one magnetic run in fifty ended in another state."}, "notes": ["The hull is built from a list of measured and predicted phases of these elements, in the same method. Most of those were relaxed by a learned potential and then loosely by DFT, which in a few left the potential's cell as it was.", "The formation energy leaves out zero-point energy, which matters with so much hydrogen.", "A label such as H1 counts that element's sites, in the structure's order.", "Our list of phases has no other structure of this formula, so none was compared.", "The gap in r²SCAN+rVV10 is typically 20 to 30% too narrow, by our tests."], "structure": {"cell": {"a": 5.192, "b": 6.742, "c": 9.393, "alpha": 102.73, "beta": 102.87, "gamma": 105.68}, "sites": [["In", "2i", 0.1153, 0.0386, 0.3283], ["H", "2i", 0.1303, 0.6825, 0.7639], ["H", "2i", 0.1127, 0.4807, 0.908], ["H", "2i", 0.1969, 0.7042, 0.6075], ["H", "2i", 0.3808, 0.6902, 0.9914], ["C", "2i", 0.1476, 0.0824, 0.0182], ["Se", "2i", 0.4629, 0.6618, 0.3556], ["O", "2i", 0.0504, 0.6983, 0.6612], ["O", "2i", 0.1868, 0.6356, 0.9269], ["O", "2i", 0.2193, 0.1333, 0.9078], ["O", "2i", 0.2141, 0.1398, 0.5934], ["O", "2i", 0.2332, 0.7638, 0.2671], ["O", "2i", 0.2971, 0.1545, 0.1546], ["O", "2i", 0.4586, 0.7252, 0.5411]], "relaxed_in": "r²SCAN+rVV10", "before_relaxation": {"source": "a calculated one from the Materials Project", "space_group": "P-1", "cell": {"a": 5.398, "b": 7.251, "c": 9.479, "alpha": 99.55, "beta": 102.1, "gamma": 105.87}, "sites": [["In", "2i", 0.117, 0.0447, 0.3284], ["H", "2i", 0.1192, 0.6814, 0.7631], ["H", "2i", 0.159, 0.4849, 0.9215], ["H", "2i", 0.2057, 0.7247, 0.6153], ["H", "2i", 0.39, 0.6901, 0.9785], ["C", "2i", 0.1348, 0.081, 0.0128], ["Se", "2i", 0.4762, 0.697, 0.3674], ["O", "2i", 0.056, 0.7134, 0.665], ["O", "2i", 0.2012, 0.6259, 0.9245], ["O", "2i", 0.2015, 0.127, 0.8991], ["O", "2i", 0.2087, 0.1218, 0.5858], ["O", "2i", 0.2514, 0.7954, 0.28], ["O", "2i", 0.2746, 0.1583, 0.1452], ["O", "2i", 0.4695, 0.7364, 0.5516]]}}, "values": {"formation_energy_eV_per_atom": -1.211, "energy_above_hull_meV_per_atom": 37, "cohesive_energy_eV_per_atom": 4.24, "band_gap_eV": 3.93, "gap_is_direct": false, "least_direct_gap_eV": 4.15, "density_g_per_cm3": 3.63, "volume_Å3_per_atom": 10.52, "magnetic_order": "none", "dimensions_of_bonding": 2, "is_polar": false, "nearest_neighbours_Å": {"H–O": 0.97, "C–O": 1.25, "Se–O": 1.69, "In–O": 2.11}, "neighbours": {"In": "7 O at 2.11 to 2.33 Å [distorted InO₇ pentagonal bipyramid]", "H1 and H3": "1 O at 1.00 Å, facing 1 O at 1.60 to 1.61 Å (O–H···O 167 to 173°)", "H2": "1 O at 0.97 Å, facing 1 O at 2.13 Å (O–H···O 132°)", "H4": "1 O at 0.97 Å, facing 1 O at 1.98 Å (O–H···O 163°)", "C": "2 O at 1.25 and 1.26 Å (125° apart) and 1 C at 1.54 Å", "Se": "3 O (1 at 1.69, 1 at 1.71 and 1 at 1.73 Å) [SeO₃ trigonal pyramid]", "O1": "2 H at 1.00 Å (107° apart) and 1 In at 2.16 Å", "O2": "2 H at 0.97 Å (109° apart)", "O3 and O6": "1 C at 1.25 to 1.26 Å and 1 In at 2.24 to 2.31 Å (C–O–In 115 to 118°)", "O4": "1 Se at 1.73 Å and 2 In at 2.18 and 2.33 Å", "O5": "1 Se at 1.69 Å and 1 In at 2.11 Å (Se–O–In 135°)", "O7": "1 H at 1.60 Å (bonded to another atom), 1 Se at 1.71 Å and 1 In at 2.23 Å (Se–O–In 104°)"}, "shortest_distances_of_other_pairs_Å": {"In–In": 3.77}, "lowest_mixture_of_other_formulas": [{"formula": "In(SeO3)(OH)", "space_group": "P-1", "share_of_atoms": 0.375, "formation_energy_eV_per_atom": -1.306, "structure_is_from": "the Materials Project"}, {"formula": "H2O", "space_group": "R-3", "share_of_atoms": 0.268, "formation_energy_eV_per_atom": -1.067, "structure_is_from": "the Materials Project"}, {"formula": "CO2", "space_group": "Pa-3", "share_of_atoms": 0.214, "formation_energy_eV_per_atom": -1.384, "structure_is_from": "the Materials Project"}, {"formula": "In(OH)3", "space_group": "R-3", "share_of_atoms": 0.125, "formation_energy_eV_per_atom": -1.411, "structure_is_from": "the Materials Project"}, {"formula": "Se", "share_of_atoms": 0.018}], "energy_above_that_mixture_meV_per_atom": 37}, "notes_on_the_results": {"notes": ["DFT reaches this structure both by itself and after a learned potential has taken the relaxation's first steps. No distortion of lower symmetry was looked for, except any that an order of spins or orbitals brings, so the crystal may be unstable against one.", "Through its 7 O, In shares edges with 1 In and 1 Se, and corners with 2 Se. Through its 3 O, Se shares an edge with 1 In, and corners with 2 In. That count leaves out C.", "The strongest bonds, judged by their lengths, form layers and separate H₂O groups, and the shortest contact between those is H–O at 1.61 Å. Between atoms other than H it is O–O at 2.60 Å.", "The formation energy is relative to fcc In, H₂ molecules, graphite, trigonal Se and O₂ molecules.", "No moments survive from a start with parallel spins.", "The band gap is indirect, from a point near k = (0.17, −0.48, 0.3) to the zone-boundary point k = (0.5, 0, 0). The least direct gap lies at a point near k = (0.28, −0.49, 0.19). Here k is in the reciprocal axes of the conventional cell."]}, "run_times": {"relaxation_and_ground_state": ["The learned potential PET-MAD, first guess at the structure, which DFT may not use (28 atoms): 17 s on 4 vCPUs (AMD EPYC).", "r²SCAN+rVV10 single point, 2 runs (28 atoms, 36 k-points, spin-polarised): 9 to 10 s each on 16 vCPUs (AMD EPYC).", "r²SCAN+rVV10 relaxation, 4 runs (28 atoms): from 13 s (24 k-points, 7 steps) to 31 s (36 k-points, 13 steps) on 16 vCPUs (AMD EPYC), summing to 82 s.", "r²SCAN+rVV10 single point with band energies, 2 runs (28 atoms, 40 k-points): 9 s (bands at 38 k-points) and 14 s (bands at 102 k-points) on 16 vCPUs (AMD EPYC).", "Together these used 34 vCPU-minutes."]}}